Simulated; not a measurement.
{"formula": "Tm4Mn4Sn7", "space_group": "I4/mmm", "property": "plasma frequency and Fermi velocity", "method": {"name": "r²SCAN", "program": "Our DFT code and BoltzTraP2 26.3.1", "known_error": "In our tests on 28 metals, its plasma frequencies missed the measured ones by 13% in the median and were mostly too high, most of all in the magnets Fe and FeSn, at 1.7 and 2.6 times the measured."}, "notes": ["BoltzTraP2 interpolated the bands from 812 irreducible k-points. The sums over the Fermi surface are at 300 K, without spin–orbit coupling. The plasma frequency is Drude's, unscreened. All electrons are taken to have one mean free path λ, which isn't calculated. Correlations that make electrons heavier are left out.", "These are the figures of the magnetic order that is given, and can change much with that order.", "The remaining notes are on the crystal's structure and ground state.", "Tm is calculated as trivalent, with its 4f electrons held in the core, so their moment and levels are left out. Its PAW file is pslibrary's, regenerated with an added f projector that was set by agreement with VASP.", "r²SCAN can give a metal moments that are too large, or that the real one lacks, and can choose the wrong order."], "caution": "Some of these results are doubtful; see the notes after them.", "structure": {"cell": {"a": 14.951, "c": 5.943}, "sites": [["Tm", "8h", 0.3612, 0.3612, 0], ["Tm", "8i", 0.1928, 0, 0], ["Mn", "16k", 0.1503, 0.6503, 0.25], ["Sn", "4e", 0, 0, 0.2506], ["Sn", "8h", 0.2013, 0.2013, 0], ["Sn", "8i", 0.4037, 0, 0], ["Sn", "8j", 0.2168, 0.5, 0]], "relaxed_in": "r²SCAN", "starting_structure": "a measured one from the Crystallography Open Database"}, "values": {"plasma_frequency_eV": 1.43, "rms_fermi_velocity_1e5_m_per_s": 2.45, "resistivity_times_mean_free_path_1e-16_ohm_m2": 65.4, "lowest_plasma_frequency_eV": 1.29, "highest_plasma_frequency_eV": 1.66, "resistivity_times_mean_free_path_along_best_axis_1e-16_ohm_m2": 54.0, "resistivity_times_mean_free_path_along_worst_axis_1e-16_ohm_m2": 73.1}, "ground_state": {"method": "r²SCAN", "program": "our DFT code", "energy_above_hull_meV_per_atom": 0, "magnetic_order_without_4f_moments": "antiferromagnetic"}, "notes_on_the_results": {"notes": ["The plasma frequency is 1.29 eV in the ab plane and 1.66 along c, with a root mean square of 1.43. On their own k-mesh, these sums have 0.29 states per eV and atom at the Fermi level.", "The resistivity times λ is 73.1 × 10⁻¹⁶ Ω m² in the ab plane and 54.0 along c, with a harmonic mean of 65.4.", "These figures aren't quite converged: between the two densest k-meshes that were used, the lowest, the middle and the highest plasma frequency differ by 0.03, 0.03 and 0.08 eV, and their root mean square by 3%."]}, "run_times": {"this_property": ["Our DFT code, r²SCAN single point with band energies, 21 runs (60 atoms, 80 k-points, spin-polarised): from 2.5 min (bands at 15 k-points) to 15 min (bands at 160 k-points) on 16 vCPUs, summing to 3.5 h.", "BoltzTraP2, band interpolation and Boltzmann transport, 6 runs (60 atoms): from 3 s (42 bands, 60 irreducible k-points) to 17 s (42 bands, 812 irreducible k-points) on 4 vCPUs (Intel Xeon), summing to 45 s.", "Together these used 55 vCPU-hours."]}}